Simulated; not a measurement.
{"formula": "HoMn2Ge2", "space_group": "I4/mmm", "property": "plasma frequency and Fermi velocity", "method": {"name": "r²SCAN", "program": "Our DFT code and BoltzTraP2 26.3.1", "known_error": "In our tests on 28 metals, its plasma frequencies missed the measured ones by 13% in the median and were mostly too high, most of all in the magnets Fe and FeSn, at 1.7 and 2.6 times the measured."}, "notes": ["BoltzTraP2 interpolated the bands from 429 irreducible k-points. The sums over the Fermi surface are at 300 K, without spin–orbit coupling. The plasma frequency is Drude's, unscreened. All electrons are taken to have one mean free path λ, which isn't calculated. Correlations that make electrons heavier are left out.", "These are the figures of the magnetic order that is given, and can change much with that order.", "The remaining notes are on the crystal's structure and ground state.", "Ho is calculated as trivalent, with its 4f electrons held in the core, so their moment and levels are left out. Its PAW file is pslibrary's, regenerated with an added f projector that was set by agreement with VASP.", "r²SCAN can give a metal moments that are too large, or that the real one lacks, and can choose the wrong order.", "r²SCAN's large moments on Mn made several metals' volumes over 5% too large in our tests."], "caution": "The crystal's structure or ground state is in some doubt; see the notes after the results.", "values": {"plasma_frequency_eV": 1.77, "rms_fermi_velocity_1e5_m_per_s": 1.96, "resistivity_times_mean_free_path_1e-16_ohm_m2": 35.7, "lowest_plasma_frequency_eV": 1.61, "highest_plasma_frequency_eV": 2.04, "resistivity_times_mean_free_path_along_best_axis_1e-16_ohm_m2": 33.1, "resistivity_times_mean_free_path_along_worst_axis_1e-16_ohm_m2": 37.2}, "structure": {"cell": {"a": 4.055, "c": 10.857}, "sites": [["Ho", "2a", 0, 0, 0], ["Mn", "4d", 0, 0.5, 0.25], ["Ge", "4e", 0, 0, 0.3849]], "relaxed_in": "r²SCAN", "starting_structure": "a calculated one from the Materials Project"}, "ground_state": {"method": "r²SCAN", "program": "our DFT code", "energy_above_hull_meV_per_atom": 0, "magnetic_order_without_4f_moments": "antiferromagnetic"}, "notes_on_the_results": {"notes": ["The plasma frequency is 1.61 eV in the ab plane and 2.04 along c, with a root mean square of 1.77. On their own k-mesh, these sums have 0.55 states per eV and atom at the Fermi level.", "The resistivity times λ is 37.2 × 10⁻¹⁶ Ω m² in the ab plane and 33.1 along c, with a harmonic mean of 35.7.", "The remaining notes are on the crystal's structure and ground state.", "In its magnetic order, a distortion shifts atoms by up to 0.03 Å, which is averaged out in the structure that is given."]}, "run_times": {"this_property": ["Our DFT code, r²SCAN single point with band energies, 7 runs (20 atoms, 400 k-points, spin-polarised): from 48 s (bands at 40 k-points) to 2.8 min (bands at 429 k-points) on 16 vCPUs (AMD EPYC), summing to 12 min.", "BoltzTraP2, band interpolation and Boltzmann transport, 4 runs (20 atoms, 26 bands): from 3 s (77 irreducible k-points) to 8 s (429 irreducible k-points) on 4 vCPUs (AMD EPYC), summing to 22 s.", "Together these used 3.3 vCPU-hours."]}}